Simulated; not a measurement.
{"formula": "Y2AgGe", "space_group": "P2_1/m", "property": "magnetic ground state among collinear orders", "method": {"name": "r²SCAN", "program": "dft", "known_error": "On metals with no moment on V to Ni or in an f shell in our tests, it told rightly whether a magnet has a net moment or is an antiferromagnet in 4 of 7, gave moments to 7 of 18 that have no magnetic order, and made weak magnets' moments several times too large. Its competing phases and elements may have used any of our builds. Put on one zero, their energies agreed within 0.13 meV per atom in nine of ten, but about one magnetic run in fifty ended in another state."}, "notes": ["The moments are spins alone, and a site's is that within a sphere whose radius is about 0.4 of its atom's shortest bond.", "A label such as Y1 counts that element's sites, in the structure's order.", "The polarisation is averaged over about 0.1 eV."], "caution": "Some of these results are doubtful; see the notes after them.", "structure": {"cell": {"a": 5.99, "b": 4.359, "c": 7.805, "beta": 109.59}, "sites": [["Y", "2e", 0.2026, 0.25, 0.4239], ["Y", "2e", 0.2167, 0.25, 0.9311], ["Ag", "2e", 0.6502, 0.25, 0.7829], ["Ge", "2e", 0.6634, 0.25, 0.2919]], "relaxed_in": "r²SCAN", "starting_structure": "a calculated one from the Alexandria database"}, "values": {"magnetic_order": "ferromagnetic", "kind_of_order_is_decided_in_this_method": false, "net_moment_μB_per_formula_unit": 0.82, "magnetisation_T": 0.1, "site_moments_μB": {"Y1": 0.15, "Y2": 0.16, "Ge": -0.03}, "spin_polarisation_at_fermi_level_percent": 33, "list_of_orders": [{"order": "parallel spins", "energy_meV_per_magnetic_atom": 0}, {"order": "no moments", "energy_meV_per_magnetic_atom": 20}]}, "ground_state": {"method": "r²SCAN", "program": "dft", "energy_above_hull_meV_per_atom": 64}, "notes_on_the_results": {"notes": ["A rougher run with slight opposed spins ended close enough in energy to parallel spins that those may not be the lowest, so the kind of order isn't decided.", "By their coarse meshes of k-points, the list's energies can be several meV off.", "DFT often gives a metal weak moments that the real one lacks, so this one's may not be real.", "This is the lowest state found from 25 collinear starts. The list's distances and energies, per Y, are from rougher runs with fewer k-points, on the structure relaxed from parallel spins. With the two compared states relaxed and with the full k-points, the best other state lies 13.8 meV per Y higher. One rougher run, whose opposed spins are slight within the atomic spheres, ended 6.8 meV per Y above parallel spins, and isn't counted among the other states. So parallel spins may lead by less or not at all."]}}